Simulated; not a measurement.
{"formula": "La3IrPd", "space_group": "C2/m", "property": "Bader charges", "method": {"name": "r²SCAN, with Bader's analysis of the density", "program": "our DFT code", "known_error": "In our tests on over 100 crystals, our DFT code's and VASP's mean charges of an element differed by 0.01 e in the median, and by about 0.3 e at most, in perchlorates, where our DFT code's match a calculation with all the electrons."}, "notes": ["Sites are numbered by element in the order of the structure's list, and are given only where an element's atoms differ by 0.05 e or more.", "A Bader charge is not an oxidation state: in a salt it's usually smaller, and in an alloy it also counts how the atoms share the space.", "Our own script averages the atoms' charges, and gives any maximum of the density on a bond between two like atoms of a non-metal or metalloid to those atoms.", "Electrons between the atoms, as in an electride, count as an atom's unless the density has a maximum there.", "The values leave out spin–orbit coupling."], "structure": {"cell": {"a": 15.029, "b": 4.341, "c": 9.923, "beta": 106.37}, "sites": [["La", "4i", 0.0312, 0, 0.3034], ["La", "4i", 0.3124, 0, 0.3673], ["La", "4i", 0.3563, 0, 1.0004], ["Ir", "4i", 0.1635, 0, 0.8139], ["Pd", "4i", 0.3326, 0, 0.6865]], "relaxed_in": "r²SCAN", "starting_structure": "a calculated one from the Alexandria database"}, "values": {"mean_charges_e": {"La": 1.2, "Ir": -2.0, "Pd": -1.6}, "charges_of_unlike_sites_e": {"La1": 1.06, "La2": 1.3, "La3": 1.24}, "mean_basin_volumes_Å3": {"La": 29.0, "Ir": 34.5, "Pd": 33.7}}, "ground_state": {"method": "r²SCAN", "program": "our DFT code", "energy_above_hull_meV_per_atom": 50, "magnetic_order": "none"}, "run_times": {"this_property": ["Our DFT code, r²SCAN single point with Bader charges (10 atoms, 288 k-points): 25 s on 16 vCPUs (AMD EPYC)."]}}